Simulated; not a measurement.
{"formula": "BaGeN2", "space_group": "Cmce", "property": "phonon spectrum", "method": {"name": "harmonic phonons by finite displacements in r²SCAN", "program": "The DFT code for the forces and phonopy 4.13 for the interpolation, with our own scripts for the force constants and sums", "known_error": "In our tests of r²SCAN on insulators without moments, the highest optical frequency at Γ, without any longitudinal shift, was typically 1.3% from the measured one (91 crystals) and the entropy at 298 K 1.2% (62), with nine in ten within about 6 and 4%, but one soft polar mode was 30% too low."}, "notes": ["The force constants are from frozen waves at 6 distinct wavevectors, on a superlattice that is at least 11 Å across.", "The LO–TO splitting is from Born charges and ε∞ found by perturbation theory with r²SCAN.", "The sums over the modes are given whether or not the crystal survives to each temperature, and leave out anharmonicity and thermal expansion.", "An instability between the calculated wavevectors could be missed, as could a weak one to a uniform strain.", "The Debye temperature is that of a Debye spectrum with the same mean frequency, and can lie far from the usual one, which rests on the sound waves.", "The dispersion's lines are in the reciprocal axes of the conventional cell, and run from Γ up to the wave that doubles the primitive cell. A point with * is interpolated, which is least sure for the lowest branches, and can make a real mode imaginary. At ζ = 0 the longitudinal modes have their shift for that direction.", "Wavevectors q are in the reciprocal axes of the conventional cell. After ≡ comes the shortest equivalent one.", "The remaining notes are on the crystal's structure and ground state.", "The gap in r²SCAN is typically 20 to 30% too narrow, by our tests."], "structure": {"cell": {"a": 5.807, "b": 11.868, "c": 7.701}, "sites": [["Ba", "8f", 0, 0.1715, 0.0714], ["Ge", "8f", 0, 0.0554, 0.6453], ["N", "8e", 0.25, 0.3775, 0.25], ["N", "8f", 0, 0.1004, 0.4066]], "relaxed_in": "r²SCAN", "starting_structure": "a calculated one from the Open Quantum Materials Database"}, "values": {"has_imaginary_modes": false, "highest_frequency_cm-1": 882, "optical_frequencies_at_gamma_cm-1": [70, 77, 80, 85, 91, 93, 100, 111, 118, 119, 120, 123, 136, 150, 160, 182, 187, 193, 201, 212, 233, 263, 288, 288, 303, 330, 350, 374, 391, 449, 453, 477, 496, 551, 551, 565, 584, 598, 630, 669, 683, 749, 752, 855, 882], "frequencies_at_zone_boundary_cm-1": {"q = (1, 0, 0) ≡ (0, 1, 0)": [25, 41, 50, 77, 77, 83, 85, 89, 104, 111, 113, 114, 120, 126, 129, 133, 151, 167, 189, 190, 196, 207, 220, 230, 259, 278, 287, 304, 334, 352, 370, 389, 447, 454, 466, 512, 531, 561, 577, 581, 616, 674, 686, 690, 749, 752, 855, 881], "q = (0, 0, 1/2)": [48, 48, 53, 53, 86, 86, 88, 88, 100, 100, 112, 112, 116, 116, 129, 129, 141, 141, 186, 186, 221, 221, 236, 236, 252, 252, 299, 299, 374, 374, 374, 374, 451, 451, 484, 484, 558, 558, 586, 586, 648, 648, 679, 679, 750, 750, 880, 880], "q = (1, 0, 1/2) ≡ (0, 1, 1/2)": [54, 54, 75, 75, 85, 85, 85, 85, 98, 98, 113, 113, 119, 119, 129, 129, 153, 153, 186, 186, 221, 221, 234, 234, 253, 253, 301, 301, 349, 349, 374, 374, 450, 450, 488, 488, 548, 548, 602, 602, 627, 627, 693, 693, 750, 750, 870, 870], "q = (1/2, 1/2, 1/2)": [64, 64, 72, 72, 85, 85, 87, 87, 103, 103, 114, 114, 122, 122, 142, 142, 189, 189, 215, 215, 221, 221, 241, 241, 265, 265, 303, 303, 322, 322, 399, 399, 462, 462, 483, 483, 555, 555, 577, 577, 604, 604, 676, 676, 830, 830, 852, 852], "q = (1/2, 1/2, 0)": [66, 66, 67, 67, 76, 76, 80, 80, 105, 105, 117, 117, 122, 122, 137, 137, 174, 174, 217, 217, 217, 217, 247, 247, 274, 274, 303, 303, 322, 322, 409, 409, 461, 461, 483, 483, 553, 553, 581, 581, 598, 598, 675, 675, 829, 829, 856, 856]}, "dispersion_cm-1": {"(ζ, 0, 0)": {"ζ = 0": [0, 0, 0, 70, 77, 80, 91, 93, 100, 111, 116, 118, 119, 120, 123, 136, 157, 160, 182, 187, 193, 201, 212, 233, 263, 288, 288, 303, 330, 374, 391, 426, 449, 453, 477, 496, 551, 551, 565, 584, 598, 630, 669, 683, 752, 839, 855, 882], "ζ = 1/2*": [49, 63, 66, 69, 74, 81, 90, 92, 106, 107, 111, 111, 120, 123, 133, 144, 171, 176, 216, 217, 218, 218, 245, 250, 273, 274, 303, 306, 316, 325, 406, 414, 458, 459, 485, 486, 547, 562, 575, 580, 587, 609, 673, 677, 829, 830, 847, 866], "ζ = 1": [25, 41, 50, 77, 77, 83, 85, 89, 104, 111, 113, 114, 120, 126, 129, 133, 151, 167, 189, 190, 196, 207, 220, 230, 259, 278, 287, 304, 334, 352, 370, 389, 447, 454, 466, 512, 531, 561, 577, 581, 616, 674, 686, 690, 749, 752, 855, 881]}, "(0, ζ, 0)": {"ζ = 0": [0, 0, 0, 70, 77, 80, 85, 91, 93, 100, 111, 118, 120, 123, 124, 150, 160, 178, 182, 187, 193, 201, 212, 235, 263, 288, 288, 303, 330, 350, 374, 391, 449, 453, 485, 496, 551, 551, 565, 584, 628, 669, 683, 693, 749, 752, 855, 882], "ζ = 1/2*": [18, 28, 60, 63, 74, 79, 86, 90, 100, 101, 103, 119, 120, 124, 127, 150, 162, 164, 186, 188, 195, 204, 216, 233, 261, 283, 287, 304, 333, 351, 372, 390, 448, 453, 473, 506, 537, 561, 571, 581, 622, 672, 685, 692, 749, 752, 855, 882], "ζ = 1": [25, 41, 50, 77, 77, 83, 85, 89, 104, 111, 113, 114, 120, 126, 129, 133, 151, 167, 189, 190, 196, 207, 220, 230, 259, 278, 287, 304, 334, 352, 370, 389, 447, 454, 466, 512, 531, 561, 577, 581, 616, 674, 686, 690, 749, 752, 855, 881]}, "(0, 0, ζ)": {"ζ = 0": [0, 0, 0, 70, 77, 80, 85, 91, 93, 100, 111, 119, 120, 123, 136, 145, 150, 160, 182, 187, 199, 201, 212, 233, 263, 288, 288, 303, 350, 374, 382, 391, 449, 453, 477, 496, 551, 565, 574, 598, 630, 664, 669, 683, 749, 752, 880, 882], "ζ = 1/4*": [25, 26, 61, 64, 75, 81, 87, 88, 90, 99, 106, 116, 123, 124, 135, 135, 143, 147, 186, 196, 206, 212, 221, 229, 258, 276, 291, 303, 359, 374, 379, 386, 449, 453, 478, 493, 553, 563, 578, 595, 635, 659, 673, 683, 750, 751, 880, 882], "ζ = 1/2": [48, 48, 53, 53, 86, 86, 88, 88, 100, 100, 112, 112, 116, 116, 129, 129, 141, 141, 186, 186, 221, 221, 236, 236, 252, 252, 299, 299, 374, 374, 374, 374, 451, 451, 484, 484, 558, 558, 586, 586, 648, 648, 679, 679, 750, 750, 880, 880]}}, "density_of_states": {"bin_width_cm-1": 50, "percent_of_modes": [2, 16, 16, 7, 9, 6, 6, 4, 2, 8, 2, 8, 3, 5, 0, 2, 2, 4]}, "mean_frequency_cm-1": 330, "mean_frequency_by_element_cm-1": {"Ba": 96, "Ge": 269, "N": 477}, "debye_temperature_of_the_mean_frequency_K": 632, "widest_gap_cm-1": 55, "branch_groups": [{"branches": 32, "range_cm-1": [0, 426], "kinetic_energy_percent": {"Ba": 37, "N": 32, "Ge": 30}}, {"branches": 4, "range_cm-1": [447, 512], "kinetic_energy_percent": {"N": 69, "Ge": 31}}, {"branches": 8, "range_cm-1": [531, 694], "kinetic_energy_percent": {"N": 90, "Ge": 10}}, {"branches": 4, "range_cm-1": [749, 882], "kinetic_energy_percent": {"N": 94}}], "zero_point_energy_meV_per_atom": 61.3, "vibrational_free_energy_meV_per_atom": {"50 K": 61, "100 K": 58, "200 K": 45, "298 K": 24, "600 K": -78, "1000 K": -269}, "vibrational_entropy_J_per_K_mol_atoms": {"50 K": 2.7, "100 K": 8.0, "200 K": 17.2, "298 K": 24.3, "600 K": 39.4, "1000 K": 51.6}, "isochoric_heat_capacity_J_per_K_mol_atoms": {"50 K": 5.1, "100 K": 10.3, "200 K": 16.2, "298 K": 19.5, "600 K": 23.2, "1000 K": 24.3}, "isochoric_specific_heat_at_298_K_J_per_g_K": 0.328, "mean_on_site_force_constant_N_per_m": {"Ba": 87, "Ge": 427, "N": 229}, "rms_displacement_along_one_axis_at_298_K_Å": {"Ba": 0.094, "Ge": 0.073, "N": 0.097}, "rms_displacement_along_one_axis_at_0_K_Å": {"Ba": 0.038, "Ge": 0.036, "N": 0.06}, "rms_displacement_by_axis_at_298_K_Å": {"Ba": {"a": 0.1, "b": 0.095, "c": 0.086}, "Ge": {"a": 0.072, "b": 0.078, "c": 0.07}, "N": {"a": 0.099, "b": 0.096, "c": 0.097}}}, "ground_state": {"method": "r²SCAN", "program": "dft", "energy_above_hull_meV_per_atom": 0, "magnetic_order": "none"}, "notes_on_the_results": {"notes": ["The optical frequencies at Γ are without the shift of the longitudinal modes, which takes none above the highest.", "The zone's boundary is listed only where a wave doubles the cell. The softest mode there has 80% of its kinetic energy on Ba, and moves the atoms mostly along a."]}, "run_times": {"this_property": ["r²SCAN single point, 17 runs (16 atoms, 64 k-points): 25 to 35 s each on 4 vCPUs (AMD EPYC), summing to 8.1 min.", "r²SCAN single point, 48 runs (32 atoms, 32 k-points): 16 to 23 s each on 16 vCPUs (AMD EPYC), summing to 16 min.", "r²SCAN DFPT permittivity and Born charges with their ground state (16 atoms, 72 k-points, further k-points of its own for the field's response): 16 s on 16 vCPUs (AMD EPYC).", "phonopy, phonon spectrum and thermal properties from given force constants (16 atoms): 8 s on 4 vCPUs (Intel Xeon).", "phonopy, phonon density of states from given force constants (16 atoms): 3 s on 4 vCPUs (Intel Xeon).", "phonopy, phonon dispersion from given force constants (16 atoms): 1 s on 4 vCPUs (Intel Xeon).", "Together these used 4.8 vCPU-hours."]}}